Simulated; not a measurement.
{"formula": "Pd3PtAu6", "space_group": "P2_1/m", "property": "Mössbauer parameters", "of": {"nucleus": "197Au"}, "method": {"name": "r²SCAN", "program": "dft", "known_error": "Those of linear gold(I) were 11 to 38% too small, and those of square-planar gold(III) up to 1.9 mm/s off, most of all where the measured one is near zero."}, "notes": ["Spin–orbit coupling is left out, which can move the gradients at and beside Pt and Au. In our tests it moved some heavy elements' by next to nothing, and Bi's in Bi₂Se₃ by over half.", "Where the asymmetry is near 1, the signs and Vzz's axis say little."], "caution": "Some of these results are doubtful; see the notes after them.", "values": {"sites": {"Au1": {"isomer_shift_mm_per_s": null, "quadrupole_splitting_mm_per_s": -0.33, "Vzz_1e21_V_per_m2": -3.14, "asymmetry": 0.0, "Vzz_axis": "at 66° to its shortest bond (to Pd)"}, "Au2": {"isomer_shift_mm_per_s": null, "quadrupole_splitting_mm_per_s": 0.24, "Vzz_1e21_V_per_m2": 2.28, "asymmetry": 0.09, "Vzz_axis": "at 48° to its shortest bond (to Pd)"}, "Au3": {"isomer_shift_mm_per_s": null, "quadrupole_splitting_mm_per_s": -0.14, "Vzz_1e21_V_per_m2": -1.34, "asymmetry": 0.28, "Vzz_axis": "at 51° to its shortest bond (to Pd)"}, "Au4": {"isomer_shift_mm_per_s": null, "quadrupole_splitting_mm_per_s": 0.2, "Vzz_1e21_V_per_m2": 1.8, "asymmetry": 0.54, "Vzz_axis": "at 51° to its shortest bond (to Pd)"}, "Au5": {"isomer_shift_mm_per_s": null, "quadrupole_splitting_mm_per_s": 0.27, "Vzz_1e21_V_per_m2": 2.33, "asymmetry": 0.74, "Vzz_axis": "along b"}, "Au6": {"isomer_shift_mm_per_s": null, "quadrupole_splitting_mm_per_s": 0.29, "Vzz_1e21_V_per_m2": 2.38, "asymmetry": 0.98}}}, "structure": {"cell": {"a": 5.705, "b": 4.046, "c": 14.251, "beta": 90.35}, "sites": [["Pd", "2e", 0.1267, 0.25, 0.2496], ["Pd", "2e", 0.1307, 0.25, 0.8518], ["Pd", "2e", 0.6284, 0.25, 0.4497], ["Pt", "2e", 0.6203, 0.25, 0.0484], ["Au", "2e", 0.1203, 0.25, 0.0511], ["Au", "2e", 0.1205, 0.25, 0.6527], ["Au", "2e", 0.1302, 0.25, 0.4503], ["Au", "2e", 0.6197, 0.25, 0.6487], ["Au", "2e", 0.6295, 0.25, 0.2474], ["Au", "2e", 0.6293, 0.25, 0.8503]], "relaxed_in": "r²SCAN", "starting_structure": "a calculated one from the Alexandria database"}, "ground_state": {"method": "r²SCAN", "program": "dft", "energy_above_hull_meV_per_atom": 29, "magnetic_order": "none"}, "notes_on_the_results": {"notes": ["The parameters are for atoms at rest. Velocities are for the γ ray of 77.3 keV. The splitting has the sign of eQVzz, for the ground level's tabulated quadrupole moment Q of +547 mb (Stone, IAEA, INDC(NDS)-0833, 2021). A site's number counts its element's sites in the structure's order.", "At Au1 the isomer shift comes out as −0.22 mm/s.", "At Au1, a coarser mesh of k-points changes the quadrupole splitting by 0.04 mm/s.", "At Au2 the isomer shift comes out as −0.26 mm/s.", "At Au2, a coarser mesh of k-points changes the quadrupole splitting by 0.02 mm/s.", "At Au3 the isomer shift comes out as −0.12 mm/s.", "At Au3, a coarser mesh of k-points changes the quadrupole splitting by 0.03 mm/s.", "At Au4 the isomer shift comes out as −0.19 mm/s.", "At Au4, a coarser mesh of k-points changes the quadrupole splitting by 0.02 mm/s.", "At Au5 the isomer shift comes out as −0.15 mm/s.", "At Au5, a coarser mesh of k-points changes the quadrupole splitting by 0.03 mm/s.", "At Au6 the isomer shift comes out as −0.24 mm/s.", "At Au6, a coarser mesh of k-points changes the quadrupole splitting by 0.03 mm/s.", "At Au6 the asymmetry is so near 1 that the quadrupole splitting and Vzz have no sign.", "By Löwdin's projections in the DFT code, Au1's d orbitals hold 9.71 electrons, and dxy + dx²−y² − (dxz + dyz)/2 − dz² is +0.01, with z along the axis of Vzz; Au5's d orbitals hold 9.74 electrons, and dxy + dx²−y² − (dxz + dyz)/2 − dz² is 0.00, with z along the axis of Vzz; Au6's d orbitals hold 9.73 electrons, and dxy + dx²−y² − (dxz + dyz)/2 − dz² is 0.00, with z along the axis of Vzz. These counts move charge from anions to cations, so they compare only between sites with like neighbours, and to about 0.03 electron. A positive imbalance makes Vzz more positive, but uneven p orbitals, which aren't counted, often outweigh it.", "The isomer shift is against a source in Pt, from the density at the nucleus by a straight line that is fitted to the measured shifts of 12 sites. It misses those by nearly a fifth of their range, so the shift isn't given as a value."]}, "run_times": {"this_property": ["r²SCAN single point with electric field gradients (20 atoms, 576 k-points): 61 s on 16 vCPUs (Intel Xeon).", "r²SCAN single point with electric field gradients on a coarser k-mesh as a check (20 atoms, 280 k-points): 31 s on 16 vCPUs (Intel Xeon).", "r²SCAN single point (20 atoms, 280 k-points): 92 s on 16 vCPUs (Intel Xeon).", "Together these used 49 vCPU-minutes."]}}